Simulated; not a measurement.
{"formula": "Sc4CN", "space_group": "C2/m", "property": "relaxed structure and formation energy", "method": {"name": "r²SCAN", "program": "dft", "known_error": "On alloys and other crystals with few anions or none in our tests, it missed measured formation enthalpies by 0.05 eV per atom and volumes by 1.5% on average. Its competing phases and elements may have used any of our builds. Put on one zero, their energies agreed within 0.13 meV per atom in nine of ten, but about one magnetic run in fifty ended in another state."}, "notes": ["A learned potential took the relaxation's first steps, and DFT finished it. No distortion of lower symmetry was looked for, except any that an order of spins or orbitals brings, so the crystal may be unstable against one.", "The hull is built from a list of measured and predicted phases of these elements, in the same method. Most of those were relaxed by a learned potential and then loosely by DFT, which in a few left the potential's cell as it was.", "In our tests the cohesive energies of 22 transition metals missed by 0.4 eV per atom on average, and a compound carries its elements' errors in proportion.", "The states at the Fermi level are averaged over about 0.1 eV.", "A label such as Sc1 counts that element's sites, in the structure's order.", "The formation energy is relative to hcp Sc (ferromagnetic in r²SCAN, unlike the real metal; the moments lower that metal by about 40 meV per Sc atom), graphite and N₂ molecules."], "caution": "Some of these results are doubtful; see the notes after them.", "structure": {"cell": {"a": 10.98, "b": 3.276, "c": 5.663, "beta": 99.91}, "sites": [["Sc", "4i", 0.1127, 0, 0.3727], ["Sc", "4i", 0.3852, 0, 0.1302], ["C", "2a", 0, 0, 0], ["N", "2d", 0, 0.5, 0.5]], "relaxed_in": "r²SCAN", "before_relaxation": {"source": "a calculated one from the Alexandria database", "space_group": "C2/m", "cell": {"a": 12.343, "b": 3.282, "c": 5.664, "beta": 116.34}, "sites": [["Sc", "4i", 0.1101, 0, 0.4413], ["Sc", "4i", 0.3877, 0, 0.0593], ["C", "2a", 0, 0, 0], ["N", "2d", 0, 0.5, 0.5]]}}, "values": {"formation_energy_eV_per_atom": -1.017, "energy_above_hull_meV_per_atom": 7, "cohesive_energy_eV_per_atom": 5.77, "band_gap_eV": 0.0, "states_at_fermi_level_per_eV_per_atom": 0.47, "unenhanced_sommerfeld_coefficient_mJ_per_K2_per_mol_of_atoms": 1.12, "density_g_per_cm3": 3.41, "volume_Å3_per_atom": 16.72, "magnetic_order": "none", "dimensions_of_bonding": 3, "is_polar": false, "nearest_neighbours_Å": {"Sc–N": 2.25, "Sc–C": 2.26}, "neighbours": {"Sc1": "2 N at 2.25 Å, 1 C at 2.26 Å and 12 Sc at 3.07 to 3.52 Å", "Sc2": "1 N at 2.25 Å, 2 C at 2.27 Å and 12 Sc at 3.10 to 3.50 Å", "C": "6 Sc (2 at 2.26 and 4 at 2.27 Å) [CSc₆ octahedron, angles 87 to 93°]", "N": "6 Sc at 2.25 Å [NSc₆ octahedron, angles 86 to 94°]"}, "lowest_mixture_of_other_formulas": [{"formula": "Sc2C", "space_group": "R-3m", "share_of_atoms": 0.5, "formation_energy_eV_per_atom": -0.579, "structure_is_by_analogy": true}, {"formula": "Sc6N5", "space_group": "C2/m", "share_of_atoms": 0.367, "formation_energy_eV_per_atom": -2.002, "structure_is_from": "Alexandria"}, {"formula": "Sc", "share_of_atoms": 0.133}], "energy_above_that_mixture_meV_per_atom": 7}, "notes_on_the_results": {"notes": ["The crystal's relaxation moved far from the starting structure.", "Another structure of this formula, one from Alexandria in space group P2/m, lies 16 meV per atom above the crystal.", "No lower state came from starting with parallel spins. The first, coarse run had moments, which died in the relaxation."]}, "run_times": {"relaxation_and_ground_state": ["The learned potential PET-MAD, first guess at the structure, which DFT may not use (6 atoms): 11 s on 4 vCPUs (AMD EPYC).", "r²SCAN single point, 19 runs (6 atoms): from 7 s (384 k-points, light settings) to 25 s (384 k-points, spin-polarised, light settings) on 4 vCPUs, summing to 5.2 min.", "r²SCAN single point, 22 runs (spin-polarised): from 5 s (12 atoms, 216 k-points, light settings) to 25 s (12 atoms, 200 k-points, light settings) on 16 vCPUs, summing to 4.7 min.", "r²SCAN relaxation, 4 runs: from 4 s (6 atoms, 432 k-points, 3 steps) to 19 s (6 atoms, 384 k-points, 10 steps) on 16 vCPUs (AMD EPYC), summing to 54 s.", "r²SCAN relaxation (6 atoms, 432 k-points, spin-polarised, 2 steps): 59 s on 4 vCPUs (Intel Xeon).", "r²SCAN single point with band energies (6 atoms, 432 k-points, bands at 551 k-points): 1.7 min on 4 vCPUs (Intel Xeon).", "Together these used 2.0 vCPU-hours."]}}